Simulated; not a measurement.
{"material": "bilayer LaOBr", "family": "bilayers of layered halides, oxides and other crystals", "design": {"layer": "LaOBr"}, "joint": "bilayer LaOBr", "method": "Two layers in vacuum, at 0 K, with their atoms and lattice relaxed in r²SCAN+rVV10 (PAW, 500 eV, and 700 eV for the lattice). They are also pressed up to 1.2 Å closer and relaxed again, and the lower minimum is kept. Stiffnesses are those between the layers' centres of mass, with each plane of atoms free to move as a whole, and that for shear is the mean of two directions. The parted layers keep the joint's lattice. Where a crystal has two unlike gaps that alternate, only one is calculated. Band gaps are found on a k-mesh, where any spin–orbit shift is r²SCAN's, and any shift to HSE06 is interpolated from a mesh that may be coarser. Energies and forces have no spin–orbit coupling or dipole correction. No other stacking, magnetic order or charge-density wave is sought.", "check_against_measurements": {"summary": "The gap was compared with those of 43 bulk crystals (Crystallography Open Database), 36 of them with halogens outermost. On the 40 that gave a value it was 0.02 Å too wide on average, and 0.11 Å off in a change between two of them, against 1.0 Å for predicting none. Only three had gaps under 2 Å, which came out about 0.16 Å too narrow, and without them the error is 0.09 Å against 0.46. All but one had at most 8 atoms in a layer's cell, as only half of the list does. The comparison leaves out hydroxides, which are unchecked, and five layers with pnictogens outermost that had been compared earlier, one of which was 1.1 Å wider than its bulk crystal. The stiffnesses were compared with 13 crystals' each, nearly all from a bulk crystal's elastic constants or vibrations, which needn't be a bilayer's. A change in the shear stiffness was off by a factor of 2.3, against 2.7 for predicting none, and one in the normal stiffness by a factor of 2.6, which is no better than predicting none. Without that same pnictogen the factors are 1.5 and 1.9. The work of separation is unchecked.", "properties": {"gap between the layers": {"bar": "met", "least_change_taken_as_resolved": "0.35 Å"}}, "failed": {"normal stiffness": "an error in a change of 0.96 in the logarithm, against a bar of 0.25 and 0.88 for predicting no change"}}, "start": "The layers began as they lie in a measured crystal, of space group 129 (the Crystallography Open Database's entry 1530049; Haeuseler and Jung, Materials Research Bulletin 21, 1291, 1986). Their gap began at 1.99 Å. Once relaxed, they were pressed 0.3 Å closer and relaxed again, which led to the same energy, within 0.002 J/m².", "spins": "The calculation has no spin polarisation, since parallel spins didn't lower the energy of one layer, as it began, by over 5 meV a cell.", "k_mesh": [13, 13], "values": {"normal_stiffness_GPa_per_nm": 56.0, "breathing_mode_per_cm": 25.7, "breathing_mode_share_of_rigid_motion": 0.98, "shear_stiffness_GPa_per_nm": 58.9, "shear_modes_per_cm": [26.0, 26.0], "gap_between_outermost_nuclei_angstrom": 2.13, "nearest_atoms": "Br–Br", "nearest_distance_angstrom": 3.59, "work_of_separation_J_per_m2": 0.401, "rigid_pull_angstrom_and_J_per_m2": [[-0.3595, 0.0877], [-0.1795, 0.0168], [0.0005, 0.0], [0.1805, 0.0106], [0.3605, 0.0349], [0.5405, 0.0657], [0.7205, 0.0992], [0.9005, 0.133], [1.0805, 0.1654]], "one_layer_as_it_lies_in_the_joint": {"method": "HSE06 plus r²SCAN's spin–orbit shift", "band_gap_eV": 5.57}, "bilayer": {"method": "HSE06 plus r²SCAN's spin–orbit shift", "band_gap_eV": 5.28}}, "structure_before_relaxing": {"lattice_angstrom": [[4.159, 0.0, 0.0], [0.0, 4.159, 0.0], [0.0, 0.0, 27.0]], "symbols": ["La", "O", "O", "Br", "La", "Br", "La", "O", "O", "Br", "La", "Br"], "positions_angstrom": [[2.08, 0.0, 11.003], [0.0, 0.0, 9.804], [2.08, 2.08, 9.804], [0.0, 2.08, 12.503], [0.0, 2.08, 8.605], [2.08, 0.0, 7.105], [2.08, 0.0, 18.395], [0.0, 0.0, 17.196], [2.08, 2.08, 17.196], [0.0, 2.08, 19.895], [0.0, 2.08, 15.997], [2.08, 0.0, 14.497]], "layer": [0, 0, 0, 0, 0, 0, 1, 1, 1, 1, 1, 1]}, "structure": {"lattice_angstrom": [[4.0883, 0.0, 0.0], [0.0, 4.0883, 0.0], [0.0, 0.0, 29.16]], "symbols": ["La", "O", "O", "Br", "La", "Br", "La", "O", "O", "Br", "La", "Br"], "positions_angstrom": [[2.044, 0.0, 11.991], [0.0, 0.0, 10.772], [2.044, 2.044, 10.772], [0.0, 2.044, 13.515], [0.0, 2.044, 9.555], [2.044, 0.0, 7.948], [2.044, 0.0, 19.605], [0.0, 0.0, 18.388], [2.044, 2.044, 18.388], [0.0, 2.044, 21.211], [0.0, 2.044, 17.169], [2.044, 0.0, 15.645]], "layer": [0, 0, 0, 0, 0, 0, 1, 1, 1, 1, 1, 1]}, "run_times": ["r²SCAN+rVV10 single points (6 atoms): 14 s on 4 vCPUs (Intel Xeon).", "r²SCAN+rVV10 single points (6 atoms): 9 s on 16 vCPUs (AMD EPYC).", "r²SCAN+rVV10 relaxation of the lattice in the DFT code, 2 runs (12 atoms): 48 to 84 s each on 16 vCPUs (AMD EPYC).", "r²SCAN+rVV10 relaxation (12 atoms): 9 s on 16 vCPUs (AMD EPYC).", "r²SCAN+rVV10 relaxation, 2 runs (6 atoms): 97 to 98 s each on 4 vCPUs (Intel Xeon).", "r²SCAN+rVV10 single points, 7 runs (12 atoms): 14 to 291 s each on 16 vCPUs (AMD EPYC).", "r²SCAN+rVV10 band edges, 4 runs (6 to 12 atoms): 4 to 12 s each on 16 vCPUs (AMD EPYC).", "r²SCAN spin–orbit band edges, 2 runs (6 to 12 atoms): 17 to 36 s each on 16 vCPUs (AMD EPYC).", "HSE06 band edges, 2 runs (6 to 12 atoms): 55 to 85 s each on 16 vCPUs (AMD EPYC)."]}